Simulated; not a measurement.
{"formula": "Ba2CaAg", "space_group": "P4mm", "property": "electric field gradients and quadrupole couplings", "method": {"name": "r²SCAN", "program": "dft", "known_error": "In our tests on 74 crystals, 83 quadrupole couplings of various elements lay typically 10% from the measured ones, and within 25% four times in five, though small ones can be far off."}, "notes": ["The gradients are for atoms at rest. Vzz is the tensor's principal value of largest size. A coupling is the size of eQVzz/h, for the isotope's tabulated quadrupole moment Q (Stone, IAEA, INDC(NDS)-0833, 2021). A site's number counts its element's sites in the structure's order."], "caution": "Some of these results are doubtful; see the notes after them.", "values": {"sites": {"Ba1": {"Vzz_1e21_V_per_m2": -3.62, "asymmetry": 0.0, "Vzz_axis": "along c (towards a neighbouring Ca)", "isotope": "137Ba", "quadrupole_coupling_size_MHz": 20.6, "highest_NQR_line_MHz": 10.3}, "Ba2": {"Vzz_1e21_V_per_m2": -8.05, "asymmetry": 0.0, "Vzz_axis": "along c", "isotope": "137Ba", "quadrupole_coupling_size_MHz": 45.9, "highest_NQR_line_MHz": 23.0}, "Ca": {"Vzz_1e21_V_per_m2": 1.41, "asymmetry": 0.0, "isotope": "43Ca", "quadrupole_coupling_size_MHz": 1.39, "highest_NQR_line_MHz": 0.297}, "Ag": {"Vzz_1e21_V_per_m2": 0.56, "asymmetry": 0.0}}}, "structure": {"cell": {"a": 4.011, "c": 10.73}, "sites": [["Ba", "1a", 0, 0, 0], ["Ba", "1b", 0.5, 0.5, 0.3527], ["Ca", "1a", 0, 0, 0.6578], ["Ag", "1b", 0.5, 0.5, 0.7996]], "relaxed_in": "r²SCAN", "starting_structure": "a calculated one from the Alexandria database"}, "ground_state": {"method": "r²SCAN", "program": "dft", "energy_above_hull_meV_per_atom": 38, "magnetic_order": "none"}, "notes_on_the_results": {"notes": ["At Ca and Ag, a coarser mesh of k-points may change the gradient by up to a quarter, or by 0.04 × 10²¹ V/m² where it is small.", "The remaining notes are on the crystal's structure and ground state.", "No moments are counted, by the atomic spheres and the net moment, but the run that gives the ground state's energy is spin-polarised, which the real crystal may not be. Its spin density's absolute value adds up to 0.35 μB per atom. Other results here may be for a state without spin."]}, "run_times": {"this_property": ["r²SCAN single point with electric field gradients (4 atoms, 6,174 k-points): 32 s on 16 vCPUs (Intel Xeon).", "r²SCAN single point with electric field gradients (4 atoms, 2,250 k-points): 38 s on 4 vCPUs (Intel Xeon).", "Together these used 11 vCPU-minutes."]}}